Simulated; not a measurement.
{"formula": "PbSn2I6", "space_group": "R-3m", "property": "band gap", "method": {"name": "HSE06, without phonons or spin–orbit coupling, but for the values that name the coupling", "program": "dft", "known_error": "In our tests on ten halides of Tl or Pb, HSE06 without spin–orbit coupling missed the measured gap by 0.3 eV on average, either way."}, "notes": ["The change that spin–orbit coupling makes to the gap is from HSE06 made self-consistent with it.", "In our tests on five halides of Tl or Pb, HSE06's gap with the coupling was 0.4 to 1.0 eV narrower than the measured one.", "Coordinates of k are in the reciprocal axes of the conventional cell."], "structure": {"cell": {"a": 4.501, "c": 63.421}, "sites": [["Pb", "3a", 0, 0, 0], ["Sn", "6c", 0, 0, 0.4449], ["I", "6c", 0, 0, 0.0825], ["I", "6c", 0, 0, 0.1926], ["I", "6c", 0, 0, 0.3031]], "relaxed_in": "r²SCAN+rVV10", "starting_structure": "a calculated one, made by putting other elements into a structure from the Materials Project or the Crystallography Open Database and relaxing it with the learned potential PET-OMat"}, "values": {"band_gap_eV": 2.46, "gap_type": "direct", "valence_top_at": "zone-boundary point k = (0, 0, 1.5)", "conduction_bottom_at": "zone-boundary point k = (0, 0, 1.5)", "least_direct_gap_eV": 2.46, "band_gap_with_spin_orbit_eV": 1.88, "least_direct_gap_with_spin_orbit_eV": 1.88}, "ground_state": {"method": "r²SCAN+rVV10", "program": "dft", "energy_above_hull_meV_per_atom": 0, "band_gap_eV": 2.1, "band_gap_with_spin_orbit_eV": 1.55, "magnetic_order": "none"}, "run_times": {"this_property": ["HSE06 single point with band energies, 2 runs (9 atoms): 9 s (16 k-points, bands at 1 k-point) and 39 s (25 k-points, bands at 3 k-points) on 16 vCPUs.", "HSE06+SOC single point with band energies (9 atoms, 16 k-points, bands at 1 k-point): 75 s on 32 vCPUs (Intel Xeon).", "Together these used 53 vCPU-minutes."]}}